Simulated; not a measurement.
{"guest": "Pt", "face": "C54-TiSi₂(111)", "about": "Pt in place of Si, from the face inwards. That bears on whether it gathers at the face of a growing film of TiSi2, or is buried in it. The face was cut from the crystal with a = 4.81, b = 8.27, c = 8.54 Å, with Si outermost.", "method": "Plane-wave PAW DFT in VASP 6.6.1, with its usual datasets at 450 eV. rev-vdW-DF2 made the structures, from the proposals of the learned potential PET-MAD. RPBE, BEEF-vdW and r²SCAN+rVV10 are single points on those, with all lengths scaled to each one's own lattice. The face is an ideal one, in a small cell with no other defect, and energies are electronic unless they say otherwise. The slab is Ti18Si36, 10.6 Å thick with its lowest 15 atoms held, in a cell of 0.68 nm² by 24.4 Å. Its k-mesh is 3×2 shifted for structures and 5×4 shifted for energies, which are extrapolated from a Gaussian smearing of 0.2 eV, and have a dipole correction. The slab's runs have no spin, and each state was tested for a magnet from one start in rev-vdW-DF2. As the clean slab relaxed, an atom moved by 1.07 Å from the ideal cut. Against rev-vdW-DF2's, lengths are +0.7% in RPBE, -0.1% in BEEF-vdW, -0.4% in r²SCAN+rVV10. The guest is counted from solid Pt, and the atom that it replaces from solid Si, which needn't be in equilibrium with this compound.", "search": "One Si atom was replaced in each of 4 of its planes. At each site, PET-MAD relaxed 32 starts up to 1.5 Å off the site, and DFT the lowest one or two that stayed within 2.4 Å of it and left the other atoms on theirs. Any structure in which whole planes of the film had slid was set aside, even if lower, since these values are for the unfaulted film. The guest may be lower between the atoms, on top of the face, or where a neighbour has filled the site, none of which is sought here, and nor is any barrier.", "known_errors": ["Our check against measurements, mostly quoted ones, had only lone atoms in pure metals, with no halogen and only two on a lattice site. It added the interstitials' zero-point energies. For the deepest H's energy against the enthalpy of solution in the bulk, in 14 cases (H), rev-vdW-DF2 was off by a mean 0.11 eV (24% of their mean size), and by 21% in the changes between them, which met our mark. The first figure is 42% in RPBE, 52% in BEEF-vdW and 23% in r²SCAN+rVV10. For the face's state against the deepest, beside the enthalpy of segregation, in 15 cases (C, S, Si and H), rev-vdW-DF2 was off by a mean 0.29 eV (23% of their mean size), and by 56% in the changes between them, which missed our mark. The first figure is 25% in RPBE, 25% in BEEF-vdW and 30% in r²SCAN+rVV10. Those on a lattice site were off by 0.70 eV (50%) and 0.75 eV (79%), against measurements that we had marked beforehand as weak.", "In random samples, the differences between a case's states and tops moved by a mean 0.01 eV (1% of their mean size) and at most 0.10 eV, in 174 cases, with two more k-points each way in rev-vdW-DF2. Lone atoms' formation energies then moved by a mean 0.01 eV (1% of their mean size) and at most 0.14 eV, in 171 cases. The Bader charges' grid wasn't tested.", "Our DFT code, a second code with its own datasets, differed on the energies between states and tops by a mean 0.02 eV (1% of their mean size) and at most 0.14 eV, in 122 cases, and in r²SCAN+rVV10 by a mean 0.02 eV (1% of their mean size) and at most 0.15 eV, in 122 cases. It didn't repeat the formation energies.", "On lattice sites, a larger slab moved those differences in rev-vdW-DF2 by a mean 0.11 eV (13% of their mean size) and at most 0.53 eV, in 18 cases, and the formation energies by a mean 0.09 eV (5% of their mean size) and at most 0.59 eV, in 20 cases.", "Between the atoms, a larger slab moved those differences in rev-vdW-DF2 by a mean 0.08 eV (4% of their mean size) and at most 0.37 eV, in 9 cases, and the formation energies by a mean 0.05 eV (4% of their mean size) and at most 0.20 eV, in 9 cases.", "With three times the starts, on the same potential, 1 of 119 states and 1 of 15 tops were new or over 0.05 eV lower."], "sites": [{"site_under_the_outermost_atoms_Å": 0.0, "the_guest_lies": "in the site", "formation_energy_eV": {"rev-vdW-DF2": 0.23, "RPBE": 0.02, "BEEF-vdW": 0.15, "r²SCAN+rVV10": 0.22, "range": "0.21 eV, 135% of their mean size", "signs": "too near zero to tell"}, "energy_over_that_at_4.4_Å_eV": {"rev-vdW-DF2": -0.09, "RPBE": -0.19, "BEEF-vdW": -0.28, "r²SCAN+rVV10": -0.05, "range": "0.23 eV, 151% of their mean size", "signs": "agree"}, "in_rev-vdW-DF2": {"move_off_the_site_Å": 0.3, "height_over_the_clean_face's_outermost_atoms_Å": -0.11, "nearest_neighbours_Å": {"Si": [2.32, 2.33], "Ti": [2.6, 2.63]}, "bader_charge_e": -1.49, "largest_move_of_a_film_atom_Å": 0.4, "it_and_its_neighbours_Å": "Pt 0.00 0.00 -0.11; Si -0.01 -0.13 -2.42; Si 0.08 2.32 -0.29; Ti -2.23 1.06 -0.94; Ti 1.52 -1.96 -1.00"}}, {"site_under_the_outermost_atoms_Å": 0.6, "the_guest_lies": "in the site", "formation_energy_eV": {"rev-vdW-DF2": 0.21, "RPBE": 0.04, "BEEF-vdW": 0.15, "r²SCAN+rVV10": 0.19, "range": "0.17 eV, 115% of their mean size", "signs": "agree"}, "energy_over_that_at_4.4_Å_eV": {"rev-vdW-DF2": -0.11, "RPBE": -0.18, "BEEF-vdW": -0.27, "r²SCAN+rVV10": -0.08, "range": "0.19 eV, 119% of their mean size", "signs": "agree"}, "in_rev-vdW-DF2": {"move_off_the_site_Å": 0.17, "height_over_the_clean_face's_outermost_atoms_Å": -0.54, "nearest_neighbours_Å": {"Si": [2.41, 2.69, 2.73], "Ti": [2.56, 2.68, 2.69, 2.81]}, "bader_charge_e": -1.28, "largest_move_of_a_film_atom_Å": 0.11, "it_and_its_neighbours_Å": "Pt 0.00 0.00 -0.54; Si -0.32 -2.31 0.06; Ti 1.47 2.06 -0.92; Ti -2.44 -1.03 -0.98; Ti 2.12 -1.08 -1.79; Si 0.54 0.88 -3.03; Si -0.25 -2.05 -2.32; Ti -1.64 1.91 -1.78"}}, {"site_under_the_outermost_atoms_Å": 3.1, "the_guest_lies": "in the site", "formation_energy_eV": {"rev-vdW-DF2": 0.07, "RPBE": -0.03, "BEEF-vdW": 0.16, "r²SCAN+rVV10": 0.0, "range": "0.19 eV, of values near zero", "signs": "too near zero to tell"}, "energy_over_that_at_4.4_Å_eV": {"rev-vdW-DF2": -0.25, "RPBE": -0.25, "BEEF-vdW": -0.26, "r²SCAN+rVV10": -0.28, "range": "0.03 eV, 12% of their mean size", "signs": "agree"}, "in_rev-vdW-DF2": {"move_off_the_site_Å": 0.06, "height_over_the_clean_face's_outermost_atoms_Å": -3.06, "nearest_neighbours_Å": {"Si": [2.51, 2.56, 2.57, 2.59, 2.77], "Ti": [2.68, 2.69, 2.82, 2.83, 2.89]}, "bader_charge_e": -1.41, "largest_move_of_a_film_atom_Å": 0.18, "it_and_its_neighbours_Å": "Pt 0.00 0.00 -3.06; Si -2.27 -1.01 -3.42; Si -0.66 -0.80 -0.72; Si 1.65 1.95 -3.36; Si -1.40 1.79 -4.30; Ti 0.94 1.16 -0.84; Ti -0.08 -2.10 -4.74; Si 2.23 -1.06 -4.33; Ti 0.79 0.89 -5.61; Ti -2.25 1.03 -1.69; Ti 1.58 -1.99 -1.68"}}, {"site_under_the_outermost_atoms_Å": 4.4, "the_guest_lies": "in the site", "formation_energy_eV": {"rev-vdW-DF2": 0.32, "RPBE": 0.22, "BEEF-vdW": 0.42, "r²SCAN+rVV10": 0.28, "range": "0.20 eV, 65% of their mean size", "signs": "agree"}, "in_rev-vdW-DF2": {"move_off_the_site_Å": 0.35, "height_over_the_clean_face's_outermost_atoms_Å": -4.09, "nearest_neighbours_Å": {"Si": [2.42, 2.5, 2.55, 2.63, 2.81], "Ti": [2.61, 2.77, 2.82, 2.86]}, "bader_charge_e": -1.47, "largest_move_of_a_film_atom_Å": 0.26, "it_and_its_neighbours_Å": "Pt 0.00 0.00 -4.09; Si 0.89 1.38 -2.31; Si 1.56 -1.67 -3.08; Si -0.09 -1.73 -5.96; Ti -2.41 -0.77 -4.74; Si -2.10 1.26 -3.11; Ti -0.70 -0.69 -1.50; Si -0.75 -2.63 -3.44; Ti 1.61 2.24 -4.67; Ti 2.30 -0.79 -5.59"}}], "doubts": ["Some of these results are doubtful; see the notes after them."], "notes_on_the_results": {"doubts": ["The state at 0.0 Å isn't the lowest that was found. A structure with the guest over 2.4 Å from the site lies 0.15 eV lower, in rev-vdW-DF2 on the structures' mesh, and such structures weren't sought for themselves.", "The state at 0.6 Å isn't the lowest that was found. A structure with one of the film's atoms moved by over 1.5 Å lies 0.34 eV lower, in rev-vdW-DF2 on the structures' mesh, and such structures weren't sought for themselves."]}, "run_times": ["rev-vdW-DF2 single points on a crystal at several volumes in VASP, 3 runs (1 to 6 atoms): 353 to 784 s each on 16 vCPUs (AMD EPYC, Intel Xeon).", "RPBE single points on a crystal at several volumes in VASP, 3 runs (1 to 6 atoms): 21 to 281 s each on 16 vCPUs (AMD EPYC).", "BEEF-vdW single points on a crystal at several volumes in VASP, 3 runs (1 to 6 atoms): 395 to 917 s each on 16 vCPUs (AMD EPYC).", "r²SCAN+rVV10 single points on a crystal at several volumes in VASP, 3 runs (1 to 6 atoms): 132 to 1,004 s each on 16 vCPUs (AMD EPYC).", "a search with the learned potential PET-MAD, 5 runs (54 atoms): 51 to 65 s each on 16 vCPUs (AMD EPYC).", "rev-vdW-DF2 relaxation of a slab in VASP, with the learned potential PET-MAD choosing the steps, 10 runs (54 atoms): 396 to 960 s each on 16 vCPUs (AMD EPYC, Intel Xeon).", "rev-vdW-DF2 single point on a slab in VASP, with Bader's charges by critic2, 6 runs (54 atoms): 480 to 623 s each on 16 vCPUs (AMD EPYC, Intel Xeon).", "RPBE, BEEF-vdW and r²SCAN+rVV10 single points on a slab in VASP, 5 runs (54 atoms): 1,650 to 4,142 s each on 16 vCPUs (AMD EPYC).", "rev-vdW-DF2 test for spin in VASP, 5 runs (54 atoms): 549 to 1,102 s each on 16 vCPUs (AMD EPYC)."]}